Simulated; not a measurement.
{"formula": "LaNiSn", "space_group": "P-62m", "property": "optical response and colour of a metal", "method": {"name": "r²SCAN", "program": "dft", "known_error": "In our tests on 21 metals, its reflectance near 633 nm missed the measured one by 4 percentage points in the median, but by 19 to 28 in copper, TiN and AuAl₂, and in an earlier test by 38 in VN."}, "notes": ["The spectrum is that of independent particles, without local fields or spin–orbit coupling. The free electrons' damping isn't calculated, but taken as 0.1 eV. The transitions between bands are smeared by 0.1 eV, and their lifetimes, which would smooth peaks and dips, are left out.", "A reflectance is a flat surface's at normal incidence, and the colour is that of its mirror reflection in daylight. They and ε are means over polarisations. The film is free-standing and has that mean ε, and the sunlight is AM1.5G. The sphere is far smaller than the wavelength, and a value for a range is a mean over photon energy. The dip is the lowest clear local minimum from 390 to 750 nm, and its place is only rough.", "r²SCAN misplaces the f levels of La, so the transitions from or to them are unreliable.", "The lowest plasmon is taken as the first energy at which ε₁ rises through zero with an ε₂ under 2, or under 5 if that zero is sharp. The strongest peak of energy loss can lie far higher. Over 8 eV ε₁ often grazes zero, so the plasmon can be many eV wide, and another zero could have counted. Its energy hasn't been tested against measurement."], "caution": "The crystal's structure or ground state is in some doubt; see the notes after the results.", "values": {"unscreened_plasma_energy_of_free_electrons_eV": 1.99, "least_unscreened_plasma_energy_over_polarisations_eV": 1.53, "polarisation_of_plasmon_and_onset": "along c", "lowest_plasmon_eV": 13.48, "interband_onset_eV": null, "reflectance_percent": {"450 nm": 54, "550 nm": 51, "633 nm": 51, "650 nm": 52}, "permittivity_at_633_nm": {"ε1": 3.6, "ε2": 20}, "dip_in_reflectance": {"wavelength_nm": 610, "reflectance_percent": 50}, "interband_ε2": {"0.5 eV": 18, "0.75 eV": 38, "1 eV": 35, "1.25 eV": 31, "1.5 eV": 34, "2 eV": 19, "3 eV": 17, "5 eV": 7.7}, "colour_CIELAB": {"L*": 77, "a*": 1, "b*": -3, "C*": 3}, "sunlight_absorbed_by_an_opaque_piece_percent": 45, "daylight_through_a_10_nm_film_percent": 21, "width_of_hyperbolic_range_eV": 0.0, "absorption_of_a_small_sphere_in_water_um2_per_um3": {"400 to 700 nm": 12, "700 to 1350 nm": 3.8}, "mean_interband_ε2_from_800_to_2500_nm": 33}, "structure": {"cell": {"a": 7.484, "c": 4.108}, "sites": [["La", "3f", 0.4168, 0, 0], ["Ni", "1a", 0, 0, 0], ["Ni", "2d", "1/3", "2/3", 0.5], ["Sn", "3g", 0.7559, 0, 0.5]], "relaxed_in": "r²SCAN", "starting_structure": "a calculated one from the Open Quantum Materials Database"}, "ground_state": {"method": "r²SCAN", "program": "dft", "energy_above_hull_meV_per_atom": 14, "magnetic_order": "none"}, "notes_on_the_results": {"notes": ["The free electrons' plasma energy is 1.99 eV (1.5 across c and 2.7 along c). The plasmon is given for light polarised along c, where the crystal conducts best. That polarisation's ε₁ first rises through zero at 0.39 eV, but with an ε₂ of 23 that is too damped to count as a plasmon. The lowest zero that is sharp, or has little loss, is the plasmon at 13.48 eV.", "Up to 8 eV, the mean ε₂ of the transitions between bands has a local peak of 41 at 0.9 eV. For light polarised along c, the ε₂ of the transitions between bands is already over 1 at 0.3 eV, the lowest energy that is looked at, so no onset is given. A clear window, in which it stays under 1 just above the plasmon, is looked for only where the plasmon lies under 5 eV.", "At 633 nm, depending on the polarisation, it reflects 50% across c and 53% along c, a contrast of 3 points.", "The absorption of a small sphere of it in water has no strong, clear peak between 0.5 and 5 eV, but rises to 68 μm² per μm³ by 5 eV. The sphere's plasmon needs ε₁ near −3.5 and a small ε₂.", "From 3.58 eV to 3.98 eV, ε₁ is negative for one polarisation and positive for another, and that is the widest of several such stretches. But to count as hyperbolic it has to be larger in size than ε₂ in both, and no such range is 0.05 eV wide. Within that stretch it comes nearest at 3.84 eV, where ε is −0.93 + 15i across c and 0.69 + 12i along c.", "The remaining notes are on the crystal's structure and ground state.", "Another structure of this formula, one from the Materials Project in space group Pnma, lies 12 meV per atom below the crystal."]}, "run_times": {"this_property": ["r²SCAN single point with independent-particle optics (9 atoms, 396 k-points, 174 bands, k·p interpolation between the k-points): 2.4 min on 4 vCPUs (AMD EPYC)."]}}